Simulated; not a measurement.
{"formula": "BaSrMgS3", "space_group": "Pnma", "property": "effective masses", "method": {"name": "r²SCAN+rVV10 without spin–orbit coupling or phonons, as the bare bands' conductivity masses, averaged over each edge's carriers at 300 K", "program": "The DFT code and BoltzTraP2 26.3.1", "known_error": "In our tests against HSE06 with spin–orbit coupling, r²SCAN's mean masses were 8% off for the electrons of 12 semiconductors and 13% off for the holes of nine, which were mostly too light."}, "notes": ["A carrier's mass is the harmonic mean over directions.", "The distance to the next band is the least at one k-point, among the states within 0.1 eV of the edge.", "The remaining notes are on the crystal's structure and ground state.", "The gap in r²SCAN+rVV10 is typically 20 to 30% too narrow, by our tests."], "structure": {"cell": {"a": 8.748, "b": 4.291, "c": 16.432}, "sites": [["Ba", "4c", 0.0827, 0.25, 0.2098], ["Sr", "4c", 0.2334, 0.25, 0.9541], ["Mg", "4c", 0.1175, 0.25, 0.6259], ["S", "4c", 0.0128, 0.25, 0.4049], ["S", "4c", 0.179, 0.25, 0.7725], ["S", "4c", 0.3689, 0.25, 0.5639]], "relaxed_in": "r²SCAN+rVV10", "starting_structure": "a calculated one from the Open Quantum Materials Database"}, "values": {"electron_mass_mₑ": 0.48, "electron_masses_by_direction_mₑ": {"along b": 0.37, "along a": 0.48, "along c": 0.68}, "electron_density_of_states_mass_mₑ": 0.49, "effective_density_of_conduction_states_at_300_K_per_cm3": 8.5e+18, "conduction_bottom_at": "Γ", "distance_to_the_next_conduction_band_eV": 0.23, "hole_mass_mₑ": 1.2, "hole_masses_by_direction_mₑ": {"along c": 0.66, "along a": 1.7, "along b": 2.7}, "hole_density_of_states_mass_mₑ": 1.3, "effective_density_of_valence_states_at_300_K_per_cm3": 3.9e+19, "valence_top_at": "Γ", "distance_to_the_next_valence_band_eV": 0.05}, "ground_state": {"method": "r²SCAN+rVV10", "program": "dft", "energy_above_hull_meV_per_atom": 43, "magnetic_order": "none"}, "run_times": {"this_property": ["r²SCAN+rVV10 single point with band energies, 6 runs (24 atoms, 16 k-points): from 13 s (bands at 28 k-points) to 44 s (bands at 320 k-points) on 16 vCPUs (AMD EPYC), summing to 2.8 min.", "BoltzTraP2, band interpolation and Boltzmann transport (24 atoms, 8 bands, 421 irreducible k-points): 9 s on 4 vCPUs (AMD EPYC).", "Together these used 45 vCPU-minutes."]}}